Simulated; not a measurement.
{"formula": "C6H12O2N2", "space_group": "P-1", "property": "orbital make-up of the electronic states", "method": {"name": "r²SCAN+rVV10, with Löwdin's projections of the states", "program": "our DFT code", "known_error": "In our tests on 61 crystals, our DFT code and VASP agreed within 0.05 eV on a centre and 1 point on a share nine times in ten, but another choice of orbitals often changes a share by 10 to 60% of itself, and typically moves a centre by 0.1 eV, or by 0.3 for an early metal's d and 0.7 for a metal's p."}, "notes": ["Our DFT code projects the states on free atoms' orbitals, made orthogonal by Löwdin's method, and our own script averages over energy, so counts and shares are approximate.", "A shell's centre is the mean energy of the middle 80% of its filled states, over all its element's atoms, and its marks are the means around their 10% and 90% points. Its count includes its share of the bonds, so a formally empty shell has one too.", "What a shell has below the lowest energy that is counted, as in the 2s bands of N, O and F, is left out, so its count can be short.", "Energies are from the valence-band top, and states are counted down to −12 eV. A shell may have gaps between its marks, so its centre is a mean and needn't be a level. Weight in a distant band can pull a mark far out, and the centre too.", "The shares of the highest filled and the lowest empty state are means over any states that are degenerate with them. Those within 0.3 eV can differ, since a flatter band nearby can outweigh that state.", "The rest of the states lies in shells that aren't named, such as most elements' outer s, or in no orbital, as between the atoms.", "The remaining notes are on the crystal's structure and ground state.", "In a crystal of molecules, the gap in r²SCAN+rVV10 was typically 35 to 45% narrower than by G₀W₀ in our tests."], "caution": "The crystal's structure or ground state is in some doubt; see the notes after the results.", "structure": {"cell": {"a": 5.066, "b": 5.346, "c": 6.978, "alpha": 66.83, "beta": 85.87, "gamma": 72.36}, "sites": [["C", "2i", 0.0441, 0.4418, 0.4154], ["C", "2i", 0.1025, 0.7751, 0.808], ["C", "2i", 0.1901, 0.6259, 0.6592], ["H", "2i", 0.1158, 0.5959, 0.2829], ["H", "2i", 0.2213, 0.2488, 0.4753], ["H", "2i", 0.2778, 0.7628, 0.5254], ["H", "2i", 0.2448, 0.9489, 0.9761], ["H", "2i", 0.3611, 0.4312, 0.7357], ["H", "2i", 0.4994, 0.788, 0.8425], ["O", "2i", 0.1434, 0.1568, 0.1446], ["N", "2i", 0.2991, 0.8361, 0.8825]], "relaxed_in": "r²SCAN+rVV10", "starting_structure": "a measured one from the Crystallography Open Database"}, "values": {"filled_shells": {"C 2p": {"electrons_per_atom": 2.7, "centre_eV": -4.36, "lower_mark_eV": -8.3, "upper_mark_eV": -2.0}, "H 1s": {"electrons_per_atom": 0.7, "centre_eV": -5.1, "lower_mark_eV": -9.3, "upper_mark_eV": -1.9}, "O 2p": {"electrons_per_atom": 4.7, "centre_eV": -2.46, "lower_mark_eV": -6.5, "upper_mark_eV": -0.2}, "N 2p": {"electrons_per_atom": 4.2, "centre_eV": -4.72, "lower_mark_eV": -8.9, "upper_mark_eV": -0.4}}, "shares_within_0.3_eV_of_the_valence_band_top_percent": {"O 2p": 63, "N 2p": 22, "C 2p": 11, "H 1s": 1, "the rest": 2}, "shares_within_0.3_eV_of_the_conduction_band_bottom_percent": {"C 2p": 42, "H 1s": 21, "O 2p": 15, "N 2p": 11, "the rest": 11}, "shares_of_the_highest_filled_state_percent": {"O 2p": 57, "N 2p": 32, "C 2p": 8, "H 1s": 1, "the rest": 2}, "shares_of_the_lowest_empty_state_percent": {"C 2p": 39, "H 1s": 25, "O 2p": 16, "N 2p": 8, "the rest": 12}}, "ground_state": {"method": "r²SCAN+rVV10", "program": "our DFT code", "energy_above_hull_meV_per_atom": 61, "magnetic_order": "none"}, "notes_on_the_results": {"notes": ["The remaining notes are on the crystal's structure and ground state.", "Its volume ends 9% smaller than in the measured structure from which it began. The calculation leaves out thermal and zero-point expansion.", "Learned potentials relaxed some other structures of this formula and put them higher, and DFT didn't calculate them, so one may still be lower."]}, "run_times": {"this_property": ["Our DFT code, r²SCAN+rVV10 single point with density of states (22 atoms, 120 k-points, 1,296-point k-mesh for the density of states): 29 s on 16 vCPUs (AMD EPYC)."]}}